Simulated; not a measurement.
{"formula": "Y2Ni4PdGa3", "space_group": "P-4m2", "property": "electric field gradients and quadrupole couplings", "method": {"name": "r²SCAN", "program": "our DFT code", "known_error": "In our tests on 74 crystals, 83 quadrupole couplings of various elements lay typically 10% from the measured ones, and within 25% four times in five, though small ones can be far off."}, "notes": ["The gradients are for atoms at rest. Vzz is the tensor's principal value of largest size. A coupling is the size of eQVzz/h, for the isotope's tabulated quadrupole moment Q (Stone, IAEA, INDC(NDS)-0833, 2021). A site's number counts its element's sites in the structure's order.", "The gradient at Pd is what is left of large parts that cancel. In our repeats of gradients over 0.3 × 10²¹ V/m² that passed our other checks, our DFT code's and VASP's sizes differed by over a quarter at 3 of 36 sites of Pd and 12 of 55 of Pt."], "caution": "Some of these results are doubtful; see the notes after them.", "values": {"sites": {"Y": {"Vzz_1e21_V_per_m2": 3.01, "asymmetry": 0.38}, "Ni1": {"Vzz_1e21_V_per_m2": -1.34, "asymmetry": 0.0, "isotope": "61Ni", "quadrupole_coupling_size_MHz": 5.25, "highest_NQR_line_MHz": 2.63}, "Ni2": {"Vzz_1e21_V_per_m2": -1.28, "asymmetry": 0.0, "isotope": "61Ni", "quadrupole_coupling_size_MHz": 5.0, "highest_NQR_line_MHz": 2.5}, "Ni3": {"Vzz_1e21_V_per_m2": -2.95, "asymmetry": 0.52, "isotope": "61Ni", "quadrupole_coupling_size_MHz": 11.5, "highest_NQR_line_MHz": 6.03}, "Pd": {"Vzz_1e21_V_per_m2": -2.29, "asymmetry": 0.0, "isotope": "105Pd", "quadrupole_coupling_size_MHz": 36.6, "highest_NQR_line_MHz": 11.0}, "Ga1": {"Vzz_1e21_V_per_m2": -3.41, "asymmetry": 0.0, "Vzz_axis": "along c", "isotope": "69Ga", "quadrupole_coupling_size_MHz": 14.1, "highest_NQR_line_MHz": 7.06}, "Ga2": {"Vzz_1e21_V_per_m2": -4.51, "asymmetry": 0.03, "Vzz_axis": "along c (towards a neighbouring Ni)", "isotope": "69Ga", "quadrupole_coupling_size_MHz": 18.6, "highest_NQR_line_MHz": 9.32}}}, "structure": {"cell": {"a": 3.852, "c": 10.737}, "sites": [["Y", "2g", 0, 0.5, 0.2558], ["Ni", "1a", 0, 0, 0], ["Ni", "1b", 0.5, 0.5, 0], ["Ni", "2g", 0, 0.5, 0.6502], ["Pd", "1c", 0.5, 0.5, 0.5], ["Ga", "1d", 0, 0, 0.5], ["Ga", "2g", 0, 0.5, 0.8706]], "relaxed_in": "r²SCAN", "starting_structure": "a calculated one from the Alexandria database"}, "ground_state": {"method": "r²SCAN", "program": "our DFT code", "energy_above_hull_meV_per_atom": 79, "magnetic_order": "none"}, "notes_on_the_results": {"notes": ["By Löwdin's projections, Ga1's p orbital along the axis of Vzz holds 0.91 electrons, and the two across it 0.79 each on average; Ga2's p orbital along the axis of Vzz holds 0.92 electrons, and the two across it 0.86 each on average. These counts move charge from anions to cations, so they compare only between sites with like neighbours, and to about 0.03 electron. In our tests an imbalance of under 0.2 electron followed the gradient poorly.", "The gradient at Ni1, Ni2 and Ni3 is less sure than the known error says. In our repeats of gradients over 0.3 × 10²¹ V/m² that passed our other checks, our DFT code's and VASP's sizes differed by over a quarter at 17 of 48 sites of Ni and 12 of 44 of Ir, against 4% of all others.", "At Y, Ni1, Ni2, Ni3 and Pd, a coarser mesh of k-points may change the gradient by up to a quarter, or by 0.04 × 10²¹ V/m² where it is small."]}, "run_times": {"this_property": ["Our DFT code, r²SCAN single point with electric field gradients (10 atoms, 2,420 k-points): 26 s on 16 vCPUs (AMD EPYC).", "Our DFT code, r²SCAN single point with electric field gradients (10 atoms, 1,152 k-points): 2.5 min on 4 vCPUs (Intel Xeon).", "Our DFT code, r²SCAN single point (10 atoms, 588 k-points): 92 s on 4 vCPUs (Intel Xeon).", "Together these used 23 vCPU-minutes."]}}